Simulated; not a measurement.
{"material": "amorphous SiO₂/largely crystalline HfO₂ with an oxide layer of 75% Gd and 25% B", "family": "dipole layers between amorphous silica and largely crystalline hafnia", "design": {"dopant": "B", "codopant": "Gd", "share": 75}, "added_cations_1e14_per_cm2": {"B": 1.81, "Gd": 5.44}, "method": "Learned potentials made this structure. NEP89 quenched the two films, and PET-MAD relaxed them, and then, with every mass set to 25 u, melted the middle of the stack at 5000 K, held it at 3200 K for 4.5 ps, cooled it to 1400 K in 9 ps and then to 100 K, and relaxed it. r²SCAN in VASP at 420 eV (PAW, Γ point, dipole correction) then relaxed it for up to 12 steps, towards 0.12 eV/Å. Atoms tagged 0 stayed where the potentials put them, and those tagged 2 moved as one body. A threshold shift is the vacuum step of a blank, which is the same stack with a layer of HfO₂, less this stack's. The learned potential is poor for open 4f shells, so it melted Y in place of Gd, and only the DFT relaxation tells the two apart. There Gd is trivalent, with its 4f electrons held in the core, so their levels are left out of the gap. Our DFT code has no PAW file of Eu, Gd or Yb with 4f in the core, so VASP calculated these cells. The undoped ones are our DFT code's.", "check_against_measurements": "This method missed its check: for six elements, differences between mean shifts were 0.32 V off, where 0.25 was allowed and predicting no change gives 0.44. That supports a large change's direction, and not its size. The other quantities are unchecked. No measured shift was compared for B. Measured with Gd alone, in other stacks: about −0.35 V from a cap of unknown dose, though +0.11 V without the gate's silicon overlayer (Caraveo-Frescas et al., Applied Physics Letters, 2012).", "limits": "There is no silicon channel, gate metal or fixed charge, and the layer was put at the interface by hand. The potentials have no explicit long-range electrostatics. PET-MAD's energies favour large dipoles more than r²SCAN's do, so it probably exaggerates differences between layers. The slab's free faces can set its gap. The melt's height is fixed by an assumed volume for each oxide, which the added thickness mostly repeats.", "note": "This is one small glass. Its step scatters from glass to glass by 0.6 to 1.2 V, depending on the layer, so only the mean of many is a prediction. A state's shares are of its weight inside VASP's PAW spheres, and another division would give other shares.", "zero_of_the_shifts": "The blank only adds HfO₂ to HfO₂, which should shift nothing, yet its vacuum step lies 0.26 ± 0.05 V from that of the stack with no layer, for an unknown cause. So the zero of these shifts is unsure by about that much, and those from the blank were mostly more negative than the measured ones.", "threshold_shift_of_all_cells_V": {"mean": -0.361, "standard_error": 0.087, "cells": 128, "mean_from_the_stack_with_no_layer": -0.096}, "r2SCAN": {"vacuum_step_hafnia_less_silica_eV": -1.172, "slab_gap_eV": 4.179, "highest_filled_state_shares": {"Si": 0.0, "O": 0.91, "Hf": 0.01, "Gd": 0.08, "B": 0.0}, "lowest_empty_state_shares": {"Si": 0.0, "O": 0.14, "Hf": 0.85, "Gd": 0.0, "B": 0.0}, "threshold_shift_V": -0.336, "largest_force_left_eV_per_angstrom": 0.925, "dopants": {"B": {"effective_coordination_number": 2.97, "oxygen_bond_angstrom": 1.377, "share_of_its_oxygens_on_Si": 0.0, "share_of_its_oxygens_on_Hf": 0.83}, "Gd": {"effective_coordination_number": 5.25, "oxygen_bond_angstrom": 2.287, "share_of_its_oxygens_on_Si": 0.41, "share_of_its_oxygens_on_Hf": 0.59}}, "Si_O_Si_bridges": 42, "oxygens_on_one_Si": 12, "O_O_bonds": 0}, "structure_from_the_learned_potentials": {"cell_angstrom": [10.5, 10.5, 29.0], "elements": "Si O O O O O O Si O Si O O Si O Si Si O O O O O O O Si O Si Si Si O Si O O Si O Si O O O Si Si O O O O O O Si Si O O O O O O Si Si O O O O O Si Si O O O O Si O Si O Si O Hf Hf O Hf Hf Hf O O Hf Hf O O Hf Hf O Hf O O O O O O O Hf O Hf Hf O O O Hf O O O O O O Hf O O Hf O O O Hf O O O Hf O O O Hf O Hf O O O O O O O Hf Hf O Hf Hf O O O O O O O Gd O O O O Gd B Gd O B Gd Gd Gd O O O O", "tags": "00010101010100010110011010101001110000010110100111100011001011001011111012222121222122121121212221111221221122111111122222211221112121211221211111111111111111111111", "positions_angstrom": [[4.192, 7.309, 6.22], [10.113, 2.678, 6.896], [5.676, 0.878, 5.098], [3.944, 6.75, 12.244], [7.445, 2.252, 6.603], [2.647, 9.045, 12.071], [2.158, 2.069, 6.374], [6.75, 8.327, 13.253], [2.629, 6.923, 5.992], [3.156, 2.028, 14.673], [1.363, 6.406, 8.32], [0.188, 5.121, 10.293], [7.486, 5.762, 8.554], [6.693, 7.176, 8.441], [5.198, 10.013, 5.917], [8.393, 0.312, 9.764], [8.448, 8.192, 6.353], [7.923, 5.105, 9.978], [9.851, 4.016, 14.66], [10.499, 6.681, 5.952], [5.989, 3.708, 5.23], [3.542, 2.93, 10.538], [9.12, 5.297, 12.316], [3.377, 1.341, 7.17], [0.236, 8.941, 13.972], [1.363, 6.176, 6.692], [3.314, 7.852, 11.223], [5.959, 2.256, 5.98], [5.874, 9.534, 12.53], [1.162, 3.162, 7.056], [6.44, 9.789, 6.938], [7.591, 3.769, 13.768], [0.782, 6.588, 9.786], [9.628, 0.369, 10.834], [8.837, 1.728, 7.2], [5.156, 6.067, 5.86], [8.263, 9.516, 8.756], [6.666, 4.734, 7.6], [5.213, 7.354, 9.058], [9.23, 4.622, 10.813], [4.788, 8.552, 5.313], [5.28, 1.648, 12.09], [5.3, 6.032, 10.086], [4.737, 2.256, 7.08], [7.08, 0.462, 10.688], [1.644, 3.34, 8.611], [6.424, 5.077, 6.006], [6.456, 0.528, 12.192], [2.158, 6.968, 10.544], [6.662, 8.668, 14.863], [4.545, 1.58, 15.296], [8.926, 6.031, 7.87], [8.643, 1.626, 8.808], [3.774, 10.405, 6.586], [4.378, 2.967, 11.947], [8.681, 4.939, 13.91], [4.245, 7.67, 7.817], [7.83, 5.786, 5.505], [4.484, 8.362, 10.164], [1.404, 4.589, 6.369], [10.305, 1.948, 13.016], [10.24, 1.762, 11.418], [8.938, 6.659, 6.36], [8.978, 0.225, 6.588], [2.293, 0.714, 14.288], [2.813, 1.052, 8.667], [10.19, 7.644, 10.236], [2.322, 2.284, 9.667], [1.235, 1.878, 10.788], [5.27, 5.969, 11.75], [6.4, 6.83, 12.568], [8.029, 9.513, 7.146], [7.455, 2.2, 16.017], [9.567, 1.462, 23.476], [4.32, 9.296, 22.375], [0.821, 7.856, 23.899], [6.068, 1.46, 23.476], [2.126, 9.325, 13.949], [9.567, 6.712, 23.475], [4.43, 9.569, 20.198], [2.569, 8.179, 22.082], [7.817, 9.298, 22.378], [2.569, 6.708, 23.472], [4.31, 4.29, 20.258], [0.815, 5.416, 23.841], [0.818, 4.045, 22.373], [9.594, 5.317, 19.732], [7.813, 5.418, 23.848], [2.553, 0.498, 19.705], [0.662, 9.55, 20.203], [7.819, 2.61, 23.902], [7.82, 9.542, 20.161], [6.069, 2.931, 22.087], [2.54, 9.413, 18.428], [7.82, 7.86, 23.902], [4.318, 7.857, 23.901], [7.817, 4.048, 22.376], [2.681, 4.318, 18.212], [7.646, 8.248, 18.614], [6.055, 0.474, 19.691], [9.656, 4.135, 18.135], [2.568, 2.928, 22.081], [4.316, 2.607, 23.9], [4.342, 8.256, 18.572], [7.814, 0.169, 23.851], [9.556, 0.209, 21.891], [8.33, 8.482, 12.956], [8.577, 6.318, 14.661], [0.821, 2.607, 23.9], [2.564, 0.204, 21.89], [2.479, 5.542, 19.743], [8.494, 10.284, 16.208], [7.779, 4.276, 20.197], [4.284, 2.991, 18.608], [1.093, 6.116, 13.323], [4.129, 6.796, 19.906], [10.03, 1.606, 16.308], [0.819, 9.295, 22.374], [9.567, 8.183, 22.087], [6.064, 0.208, 21.89], [0.815, 0.166, 23.843], [4.318, 4.046, 22.374], [2.565, 5.454, 21.889], [4.318, 1.599, 20.112], [5.868, 4.334, 18.212], [6.069, 6.709, 23.475], [6.062, 5.457, 21.889], [6.067, 5.597, 19.746], [10.059, 10.373, 17.974], [8.016, 6.716, 19.81], [4.319, 0.166, 23.846], [5.786, 1.673, 18.04], [6.069, 8.182, 22.087], [2.81, 1.672, 18.045], [9.556, 5.458, 21.89], [8.673, 2.219, 14.446], [9.7, 0.604, 19.896], [9.568, 2.933, 22.087], [2.568, 1.459, 23.473], [0.647, 8.479, 18.309], [4.318, 5.415, 23.845], [3.244, 8.357, 15.273], [7.958, 1.499, 19.481], [0.836, 4.386, 20.326], [2.164, 3.084, 15.449], [9.255, 7.9, 17.556], [0.776, 6.723, 19.286], [10.177, 7.459, 12.381], [6.02, 9.6, 18.074], [3.3, 2.924, 13.207], [9.309, 3.025, 10.927], [7.434, 0.941, 13.436], [1.255, 4.128, 13.584], [2.57, 7.803, 16.316], [1.068, 2.922, 17.472], [6.048, 7.084, 18.296], [9.528, 0.445, 16.79], [6.218, 0.406, 15.94], [8.965, 8.33, 15.217], [7.648, 3.093, 17.968], [1.208, 8.041, 16.442], [5.181, 4.376, 12.064], [3.218, 7.139, 17.324], [0.806, 1.681, 19.662]]}, "structure_after_r2SCAN": {"cell_angstrom": [10.5, 10.5, 29.0], "elements": "Si O O O O O O Si O Si O O Si O Si Si O O O O O O O Si O Si Si Si O Si O O Si O Si O O O Si Si O O O O O O Si Si O O O O O O Si Si O O O O O Si Si O O O O Si O Si O Si O Hf Hf O Hf Hf Hf O O Hf Hf O O Hf Hf O Hf O O O O O O O Hf O Hf Hf O O O Hf O O O O O O Hf O O Hf O O O Hf O O O Hf O O O Hf O Hf O O O O O O O Hf Hf O Hf Hf O O O O O O O Gd O O O O Gd B Gd O B Gd Gd Gd O O O O", "tags": "00010101010100010110011010101001110000010110100111100011001011001011111012222121222122121121212221111221221122111111122222211221112121211221211111111111111111111111", "positions_angstrom": [[4.192, 7.309, 6.22], [10.113, 2.678, 6.896], [5.676, 0.878, 5.098], [3.623, 6.359, 11.945], [7.445, 2.252, 6.603], [2.839, 8.896, 12.443], [2.158, 2.069, 6.374], [6.644, 8.261, 13.132], [2.629, 6.923, 5.992], [3.04, 2.145, 14.5], [1.363, 6.406, 8.32], [0.252, 5.263, 10.357], [7.486, 5.762, 8.554], [6.693, 7.176, 8.441], [5.198, 10.013, 5.917], [8.39, 0.314, 9.741], [8.448, 8.192, 6.353], [7.963, 5.123, 9.986], [9.896, 4.101, 14.546], [10.499, 6.681, 5.952], [5.989, 3.708, 5.23], [3.575, 2.962, 10.41], [9.257, 5.407, 12.33], [3.377, 1.341, 7.17], [0.047, 9.348, 13.722], [1.363, 6.176, 6.692], [3.202, 7.824, 11.278], [5.959, 2.256, 5.98], [5.84, 9.499, 12.381], [1.162, 3.162, 7.056], [6.44, 9.789, 6.938], [7.678, 3.736, 13.492], [0.62, 6.727, 9.677], [9.638, 0.361, 10.799], [8.837, 1.728, 7.2], [5.156, 6.067, 5.86], [8.263, 9.516, 8.756], [6.666, 4.734, 7.6], [5.213, 7.354, 9.058], [9.285, 4.696, 10.831], [4.788, 8.552, 5.313], [5.153, 1.554, 12.021], [5.285, 5.956, 9.976], [4.737, 2.256, 7.08], [7.064, 0.51, 10.625], [1.644, 3.34, 8.611], [6.424, 5.077, 6.006], [6.388, 0.505, 12.098], [1.774, 7.467, 10.578], [6.57, 8.629, 14.712], [4.477, 1.912, 15.133], [8.926, 6.031, 7.87], [8.643, 1.626, 8.808], [3.774, 10.405, 6.586], [4.331, 2.92, 11.849], [8.647, 4.973, 13.853], [4.245, 7.67, 7.817], [7.83, 5.786, 5.505], [4.402, 8.265, 10.218], [1.404, 4.589, 6.369], [10.291, 1.861, 12.962], [10.285, 1.764, 11.374], [8.938, 6.659, 6.36], [8.978, 0.225, 6.588], [2.374, 0.671, 14.309], [2.813, 1.052, 8.667], [9.893, 7.668, 9.927], [2.331, 2.281, 9.637], [1.277, 1.817, 10.753], [5.143, 5.841, 11.622], [6.099, 6.826, 12.493], [8.029, 9.513, 7.146], [7.429, 2.26, 15.766], [9.357, 1.597, 23.076], [4.109, 9.431, 21.975], [0.61, 7.992, 23.499], [5.858, 1.596, 23.076], [1.942, 9.277, 14.178], [9.357, 6.847, 23.075], [4.262, 9.672, 19.818], [2.359, 8.314, 21.682], [7.606, 9.434, 21.978], [2.358, 6.843, 23.072], [4.077, 4.434, 19.884], [0.604, 5.551, 23.442], [0.608, 4.18, 21.973], [9.376, 5.522, 19.386], [7.603, 5.553, 23.448], [2.323, 0.71, 19.335], [0.472, 9.678, 19.857], [7.609, 2.746, 23.502], [7.618, 9.654, 19.754], [5.858, 3.066, 21.687], [2.358, 9.64, 18.093], [7.609, 7.995, 23.503], [4.107, 7.992, 23.501], [7.606, 4.183, 21.976], [2.497, 4.496, 17.836], [7.432, 8.384, 18.203], [5.85, 0.626, 19.326], [9.441, 4.37, 17.783], [2.358, 3.064, 21.681], [4.106, 2.742, 23.501], [4.112, 8.442, 18.238], [7.603, 0.304, 23.451], [9.346, 0.344, 21.491], [8.221, 8.312, 12.782], [8.239, 6.206, 14.758], [0.61, 2.742, 23.5], [2.353, 0.339, 21.49], [2.255, 5.73, 19.346], [8.334, 10.23, 16.004], [7.561, 4.438, 19.832], [4.072, 3.156, 18.247], [0.959, 6.69, 13.53], [3.958, 6.952, 19.559], [9.922, 1.566, 15.975], [0.608, 9.43, 21.974], [9.356, 8.318, 21.687], [5.853, 0.343, 21.491], [0.604, 0.301, 23.444], [4.108, 4.181, 21.974], [2.354, 5.589, 21.489], [4.1, 1.73, 19.743], [5.622, 4.523, 17.853], [5.858, 6.844, 23.075], [5.852, 5.592, 21.489], [5.816, 5.787, 19.366], [9.929, 10.412, 17.692], [7.71, 6.866, 19.43], [4.108, 0.301, 23.446], [5.599, 1.86, 17.739], [5.859, 8.317, 21.687], [2.59, 1.866, 17.702], [9.345, 5.593, 21.49], [8.701, 2.205, 14.234], [9.473, 0.72, 19.523], [9.357, 3.068, 21.687], [2.358, 1.594, 23.074], [0.523, 8.56, 18.104], [4.107, 5.55, 23.445], [3.276, 8.325, 15.546], [7.755, 1.632, 19.158], [0.632, 4.517, 19.914], [2.022, 3.242, 15.174], [9.168, 7.9, 17.385], [0.478, 6.909, 19.21], [10.188, 7.868, 12.09], [5.805, 9.772, 17.727], [3.162, 2.964, 13.006], [9.438, 3.095, 10.893], [7.35, 0.919, 13.348], [1.26, 4.61, 13.458], [2.249, 7.88, 16.298], [0.813, 3.142, 17.129], [5.783, 7.272, 17.899], [9.375, 0.442, 16.507], [6.115, 0.541, 15.667], [8.977, 8.256, 15.025], [7.447, 3.296, 17.66], [0.966, 8.382, 16.019], [5.225, 4.267, 11.977], [2.403, 7.232, 17.527], [0.559, 1.811, 19.286]]}, "run_times": ["melt and quench of 2 cells with the learned potential PET-MAD, 64 runs (164 atoms): 2,567 to 9,556 s each on 4 vCPUs (AMD EPYC, Intel Xeon).", "r²SCAN relaxation in VASP, 128 runs (164 atoms): 756 to 5,720 s each on 16 vCPUs (AMD EPYC, Intel Xeon).", "HSE06 single point in VASP, 4 runs (164 atoms): 1,456 to 2,248 s each on 16 vCPUs (AMD EPYC, Intel Xeon)."]}